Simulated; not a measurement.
{"formula": "CaMg3Zn", "space_group": "P2_1/m", "property": "orbital make-up of the electronic states", "method": {"name": "r²SCAN, with Löwdin's projections of the states", "program": "our DFT code", "known_error": "In our tests on 61 crystals, our DFT code and VASP agreed within 0.05 eV on a centre and 1 point on a share nine times in ten, but another choice of orbitals often changes a share by 10 to 60% of itself, and typically moves a centre by 0.1 eV, or by 0.3 for an early metal's d and 0.7 for a metal's p."}, "notes": ["Our DFT code projects the states on free atoms' orbitals, made orthogonal by Löwdin's method, and our own script averages over energy, so counts and shares are approximate.", "A shell's centre is the mean energy of the middle 80% of its filled states, over all its element's atoms, and its marks are the means around their 10% and 90% points. Its count includes its share of the bonds, so a formally empty shell has one too.", "In our tests against measurement (in arXiv:1505.05245 and arXiv:2007.11150), r²SCAN put the d states of Zn and Cd 1.6 to 3.2 eV too high.", "Energies are from the Fermi level, and states are counted down to −17 eV. A shell may have gaps between its marks, so its centre is a mean and needn't be a level. Weight in a distant band can pull a mark far out, and the centre too.", "Densities of states are of both spins, and are converged to about 5%, except beside narrow peaks and in dips. Those at the Fermi level are averaged over about 0.1 eV, so beside a steep edge they take in its tail.", "The empty d shell of Ca is projected on for the shares, and not for the counts.", "The d shell of Ca is wide enough to take in part of the neighbours' states, so its weight at the Fermi level can be too high."], "caution": "Some of these results are doubtful; see the notes after them.", "structure": {"cell": {"a": 7.421, "b": 4.118, "c": 8.27, "beta": 105.83}, "sites": [["Ca", "2e", 0.1842, 0.25, 0.1746], ["Mg", "2e", 0.0932, 0.25, 0.645], ["Mg", "2e", 0.6499, 0.25, 0.4759], ["Mg", "2e", 0.6573, 0.25, 0.0985], ["Zn", "2e", 0.4951, 0.25, 0.7514]], "relaxed_in": "r²SCAN", "starting_structure": "a calculated one from the Alexandria database"}, "values": {"filled_shells": {"Zn 3d": {"electrons_per_atom": 10.0, "centre_eV": -7.47, "lower_mark_eV": -7.5, "upper_mark_eV": -7.4}}, "states_at_the_fermi_level_per_eV_per_atom": 0.46, "mean_states_per_eV_per_atom_in_ranges_from_the_fermi_level": {"−1.5 to 0 eV": 0.46, "−0.3 to 0 eV": 0.5, "0 to 0.3 eV": 0.42, "0 to 1.5 eV": 0.47}, "shares_at_the_fermi_level_percent": {"Ca 3d": 29, "the rest": 71}, "states_at_the_fermi_level_per_eV_per_atom_of_its_element": {"Ca 3d": 0.68, "Zn 3d": 0.004}}, "ground_state": {"method": "r²SCAN", "program": "our DFT code", "energy_above_hull_meV_per_atom": 17, "magnetic_order": "none"}, "notes_on_the_results": {"notes": ["Within 1.5 eV of the Fermi level the density of states, per eV and atom and averaged over about 0.1 eV, is highest (0.56) at +1.40 eV. Within 1.5 eV of the Fermi level it is lowest (0.35) at −1.40 eV.", "The rest of the states lies in shells that aren't named, such as most elements' outer s, or in no orbital, as between the atoms. At the Fermi level it is so large that the named shells are a poor description. Most metals' empty p shells aren't projected on, so their neighbours' counts and shares take in part of that weight."]}, "run_times": {"this_property": ["Our DFT code, r²SCAN single point with density of states, 2 runs (10 atoms, 225 k-points, 1,296-point k-mesh for the density of states): 31 to 32 s each on 16 vCPUs (AMD EPYC).", "Of these, the runs added for the analysis of the shells (methods run: r²SCAN) used 8.3 vCPU-minutes.", "Of these, the runs added for the analysis of the Fermi level (methods run: r²SCAN) used 8.5 vCPU-minutes.", "A calculation may also rest on runs that weren't added for it."]}}